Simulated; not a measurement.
{"formula": "KBPO4F", "space_group": "Cc", "property": "relaxed structure and formation energy", "method": {"name": "r²SCAN", "program": "our DFT code", "known_error": "On oxides and halides in our tests, it missed measured formation enthalpies by 0.07 eV per atom and volumes by 1% on average. Its competing phases and elements may have used any of our builds. Put on one zero, their energies agreed within 0.13 meV per atom in nine of ten, but about one magnetic run in fifty ended in another state."}, "notes": ["A learned potential took the relaxation's first steps, and DFT finished it. No distortion of lower symmetry was looked for, except any that an order of spins or orbitals brings, so the crystal may be unstable against one.", "The hull is built from a list of measured and predicted phases of these elements, in the same method. Most of those were relaxed by a learned potential and then loosely by DFT, which in a few left the potential's cell as it was.", "A label such as O1 counts that element's sites, in the structure's order.", "The gap in r²SCAN is typically 20 to 30% too narrow, by our tests."], "structure": {"cell": {"a": 4.303, "b": 7.906, "c": 12.104, "beta": 90.33}, "sites": [["K", "4a", 0, 0.1511, 0], ["B", "4a", 0.096, 0.1602, 0.6992], ["P", "4a", 0.089, 0.4832, 0.7798], ["O", "4a", 0.2401, 0.3203, 0.7312], ["O", "4a", 0.3383, 0.0315, 0.6915], ["O", "4a", 0.3538, 0.3824, 0.2774], ["O", "4a", 0.4724, 0.0308, 0.3946], ["F", "4a", 0.4706, 0.3261, 0.0907]], "relaxed_in": "r²SCAN", "before_relaxation": {"source": "a calculated one from the Materials Cloud three-dimensional crystals database, as copied in the data set Massive Atomic Diversity", "space_group": "Cc", "cell": {"a": 4.319, "b": 7.919, "c": 12.116, "beta": 90.38}, "sites": [["K", "4a", 0, 0.1509, 0], ["B", "4a", 0.0918, 0.1604, 0.7002], ["P", "4a", 0.0848, 0.4833, 0.7812], ["O", "4a", 0.237, 0.3202, 0.7317], ["O", "4a", 0.3325, 0.0313, 0.6924], ["O", "4a", 0.3504, 0.3812, 0.2789], ["O", "4a", 0.47, 0.0309, 0.397], ["F", "4a", 0.4663, 0.3265, 0.091]]}}, "values": {"formation_energy_eV_per_atom": -2.67, "energy_above_hull_meV_per_atom": 0, "cohesive_energy_eV_per_atom": 5.5, "band_gap_eV": 7.08, "gap_is_direct": false, "least_direct_gap_eV": 7.09, "density_g_per_cm3": 2.64, "volume_Å3_per_atom": 12.87, "magnetic_order": "none", "dimensions_of_bonding": 3, "is_polar": true, "nearest_neighbours_Å": {"B–F": 1.42, "B–O": 1.45, "P–O": 1.48, "K–F": 2.68}, "neighbours": {"K": "3 F (1 at 2.68, 1 at 2.80 and 1 at 2.89 Å) and 6 O at 2.78 to 3.09 Å [1 more O at 3.49 Å]", "B": "1 F at 1.42 Å and 3 O (1 at 1.45 and 2 at 1.46 Å)", "P": "4 O (1 at 1.48 and 3 at 1.56 Å)", "O1, O2 and O3": "1 B at 1.45 to 1.46 Å, 1 P at 1.56 Å (B–O–P 128 to 134°) and 1 K at 2.78 to 3.09 Å", "O4": "1 P at 1.48 Å and 3 K (1 at 2.80, 1 at 2.82 and 1 at 2.97 Å)", "F": "1 B at 1.42 Å and 3 K (1 at 2.68, 1 at 2.80 and 1 at 2.89 Å)"}, "shortest_distances_of_other_pairs_Å": {"K–B": 3.33, "K–P": 3.46}, "lowest_mixture_of_other_formulas": [{"formula": "K2B2P2O9", "space_group": "P-1", "share_of_atoms": 0.469, "formation_energy_eV_per_atom": -2.506, "structure_is_from": "our own calculations"}, {"formula": "KBF4", "space_group": "Pnma", "share_of_atoms": 0.188, "formation_energy_eV_per_atom": -3.254, "structure_is_from": "the Materials Project"}, {"formula": "BPO4", "space_group": "I-4", "share_of_atoms": 0.188, "formation_energy_eV_per_atom": -2.48, "structure_is_from": "the Materials Project"}, {"formula": "KPO3", "space_group": "P2_1/c", "share_of_atoms": 0.156, "formation_energy_eV_per_atom": -2.45, "structure_is_from": "the Materials Project"}], "energy_above_that_mixture_meV_per_atom": -38}, "notes_on_the_results": {"notes": ["Through its 3 O and 1 F, B shares corners with 3 P. Through its 4 O, P shares corners with 3 B. That count leaves out K.", "The formation energy is relative to bcc K, α-rhombohedral B, black P (measured enthalpies usually start from red P or else from white P, which lies higher), O₂ molecules and F₂ molecules.", "An estimate puts this formula's other structure higher. It rests on a stored DFT result in VASP's r²SCAN, shifted by a fit to the scale of our DFT code's r²SCAN. Only the shift depends on a structure that a learned potential relaxed.", "The relaxed crystal is itself among the listed phases, one from our own calculations.", "No moments survive from a start with parallel spins.", "The band gap is indirect, from the zone-boundary point k = (0.5, 0.5, −0.5) to Γ. The least direct gap lies at Γ. Here k is in the reciprocal axes of the conventional cell."]}, "run_times": {"relaxation_and_ground_state": ["Our DFT code, r²SCAN single point (16 atoms, 48 k-points, spin-polarised): 14 s on 4 vCPUs (AMD EPYC).", "Our DFT code, r²SCAN single point (16 atoms, 243 k-points): 13 s on 16 vCPUs (AMD EPYC).", "Our DFT code, r²SCAN relaxation (16 atoms, 48 k-points, 5 steps): 9 s on 16 vCPUs (AMD EPYC).", "Our DFT code, r²SCAN single point with band energies (16 atoms, 48 k-points, bands at 76 k-points): 11 s on 16 vCPUs (AMD EPYC).", "Our DFT code, r²SCAN single point with band energies (16 atoms, 48 k-points, bands at 12 k-points): 14 s on 4 vCPUs (AMD EPYC).", "Together these used 11 vCPU-minutes."]}}